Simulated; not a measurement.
{"formula": "Gd3BiO4Br4", "space_group": "Amm2", "property": "magnetic ground state among collinear orders", "method": {"name": "r²SCAN+rVV10", "program": "our DFT code", "known_error": "On compounds whose moments are Gd's in our tests, it told rightly whether a magnet has a net moment or is an antiferromagnet in 74 of 88, and gave a net moment to 14 of the 68 antiferromagnets. Its competing phases and elements may have used any of our builds. Put on one zero, their energies agreed within 0.13 meV per atom in nine of ten, but about one magnetic run in fifty ended in another state."}, "notes": ["The moments are spins alone, and a site's is that within a sphere whose radius is about 0.4 of its atom's shortest bond.", "A label such as Gd1 counts that element's sites, in the structure's order.", "The values with spin–orbit coupling rest on a further run, with no atom moved and the spins started along c. All the others leave it out.", "Without spin–orbit coupling, a wide gap in r²SCAN+rVV10 of an oxide of Bi is typically within about 10% of the measured edge of absorption.", "With spin–orbit coupling a gap in r²SCAN+rVV10 is usually too narrow, so it needn't be nearer the real one than the gap without."], "caution": "Some of these results are doubtful; see the notes after them.", "values": {"magnetic_order": "antiferromagnetic", "kind_of_order_is_decided_in_this_method": false, "net_moment_μB_per_formula_unit": 0.0, "site_moments_μB": {"Gd1": [6.86, -6.86], "Gd2": [6.85, -6.85]}, "with_spin_orbit": {"sizes_of_spin_moments_μB": {"Gd": 6.82}}, "without_it_on_the_same_k_points": {"sizes_of_spin_moments_μB": {"Gd": 6.85}}, "list_of_orders": [{"order": "the ground state's order (spins opposed in all of the Gd1–Gd2 pairs at 3.63 Å, none of the Gd2–Gd2 pairs at 3.88 Å, all at 3.93 Å and half of the Gd1–Gd2 pairs at 6.36 Å)", "energy_meV_per_magnetic_atom": -2.8}, {"order": "spins opposed in half of the Gd1–Gd2 pairs at 3.63 Å, all of the Gd2–Gd2 pairs at 3.88 Å, all at 3.93 Å and half of the Gd1–Gd2 pairs at 6.36 Å", "energy_meV_per_magnetic_atom": -2.6}, {"order": "spins opposed in all of the Gd1–Gd2 pairs at 3.63 Å, none of the Gd2–Gd2 pairs at 3.88 Å, none at 3.93 Å and all of the Gd1–Gd2 pairs at 6.36 Å", "energy_meV_per_magnetic_atom": -2.5}, {"order": "parallel spins", "energy_meV_per_magnetic_atom": 0}]}, "structure": {"cell": {"a": 3.884, "b": 7.8, "c": 16.206}, "sites": [["Gd", "2a", 0, 0, 0], ["Gd", "4e", 0.5, 0.248, 0.1463], ["Bi", "2a", 0, 0, 0.5003], ["O", "2b", 0.5, 0, 0.0752], ["O", "2b", 0.5, 0, 0.5728], ["O", "4d", 0, 0.2465, 0.5734], ["Br", "2a", 0, 0, 0.2436], ["Br", "2a", 0, 0, 0.7402], ["Br", "4e", 0.5, 0.2321, 0.9011]], "relaxed_in": "r²SCAN+rVV10", "starting_structure": "a calculated one, made by putting other elements into a structure from the Materials Project or the Crystallography Open Database and relaxing it with the learned potential PET-OMat"}, "ground_state": {"method": "r²SCAN+rVV10", "program": "our DFT code", "energy_above_hull_meV_per_atom": 0}, "repeats": [{"of": "relaxation and ground state", "report": ["VASP relaxed Gd₃BiO₄Br₄ again in r²SCAN+rVV10, from our DFT code's structure but with its own starting spins, with VASP's own PAW files and energies of the elements. Our DFT code's values are in brackets.", "It has space group Amm2, with a = 3.885 Å (3.884 Å), b = 7.804 Å (7.800 Å), c = 16.234 Å (16.206 Å), and no atom shifted by more than 0.003 Å within the cell.", "Formation energy: −2.745 eV per atom (−2.740).", "Volume: 20.51 Å³ per atom (20.46).", "Gap: 3.72 eV (3.94).", "Net moment: 7.00 μB per formula unit (0.00).", "Largest site moment: 6.86 μB (6.86).", "Magnetism: undecided, since the lowest states are too close to rank with confidence. One has opposed spins and no net moment, and the results here are for another, which is ferrimagnetic, with a net moment of 7.00 μB per formula unit (μ₀M = 0.331 T). Spins are opposed in all of the Gd1–Gd2 pairs at 3.62 Å and in none of the Gd2–Gd2 pairs at 3.87 Å. The moments within atomic spheres, whose radii are about 0.4 of each atom's shortest bond and so grow with it, are Gd1 −6.86, Gd2 6.85 μB.", "No state is clearly lower than this one, of those found from 12 collinear starts. On the structure relaxed from parallel spins, rougher runs with fewer k-points give the states these energies in meV per Gd, by the share of pairs that are opposed: all of Gd1–Gd2 at 3.63 Å, none of Gd2–Gd2 at 3.87 Å, none at 3.93 Å and none of Gd1–Gd2 at 6.38 Å, −3.5; all of Gd1–Gd2 at 3.63 Å, none of Gd2–Gd2 at 3.87 Å, all at 3.93 Å and half of Gd1–Gd2 at 6.38 Å, −3.2; half of Gd1–Gd2 at 3.63 Å, all of Gd2–Gd2 at 3.87 Å, all at 3.93 Å and half of Gd1–Gd2 at 6.38 Å, −2.8; this order (all of Gd1–Gd2 at 3.63 Å, none of Gd2–Gd2 at 3.87 Å, none at 3.93 Å and all of Gd1–Gd2 at 6.38 Å), −2.6; parallel, 0. With each relaxed and with the full k-points, this state lies 2.6 meV per Gd below parallel spins. The gap depends on the order: in r²SCAN+rVV10 and on the same k-points, the other state, with opposed spins and no net moment, has a gap that is 0.08 eV wider. The list leaves out further states, from −2.6 up."], "run_times": {"this_calculation": ["VASP, r²SCAN+rVV10 single point, 9 runs (spin-polarised, light settings): from 5.8 min (12 atoms, 24 k-points) to 22 min (24 atoms, 12 k-points) on 4 vCPUs, summing to 1.7 h.", "VASP, r²SCAN+rVV10 single point, 7 runs (24 atoms, spin-polarised, light settings): from 8.4 min (16 k-points) to 12 min (24 k-points) on 16 vCPUs, summing to 73 min.", "The learned potential PET-OMat, finite-difference Hessian to precondition DFT's relaxation, 6 runs: from 7 s (12 atoms) to 13 s (24 atoms) on 4 vCPUs (AMD EPYC), summing to 60 s.", "VASP, r²SCAN+rVV10 relaxation, 4 runs (12 atoms, spin-polarised): from 10 min (24 k-points, 4 steps) to 34 min (112 k-points, 3 steps) on 16 vCPUs, summing to 93 min.", "VASP, r²SCAN+rVV10 relaxation, 2 runs (24 atoms, 56 k-points, spin-polarised, 3 steps): 43 to 56 min each on 32 vCPUs (AMD EPYC).", "VASP, r²SCAN+rVV10 single point with band energies (12 atoms, 112 k-points, bands at 117 k-points, spin-polarised): 14 min on 16 vCPUs (AMD EPYC).", "Together these used 108 vCPU-hours."]}}], "notes_on_the_results": {"notes": ["By their coarse meshes of k-points, the list's energies can be several meV off.", "The crystal's relaxation moved far from the starting structure.", "The magnetic order is undecided, since the lowest states are too close to rank with confidence. One of them has a net moment of 7.0 μB per formula unit, and the values are for another. Spins are opposed in all of the Gd1–Gd2 pairs at 3.62 Å and in none of the Gd2–Gd2 pairs at 3.87 Å.", "This is the lowest state found from 17 collinear starts. The list's distances and energies, per Gd, are from rougher runs with fewer k-points, on the structure relaxed from parallel spins. With the two compared states relaxed and with the full k-points, this state lies 2.8 meV per Gd below parallel spins. The gap depends on the order: in r²SCAN+rVV10 and on the same k-points, another state, with a net moment of 7.0 μB per formula unit, has a gap that is 0.08 eV narrower. In the rougher runs, an opposed order at −2.6 meV per Gd has a gap in r²SCAN+rVV10 that is 0.19 eV wider than parallel spins'. The list leaves out further states, from −2.5 up."]}}